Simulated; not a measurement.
{"what": "The passage of one He atom from the gas through monolayer 1H-MoS₂ with no defect.", "series": ["Gases through monolayer 1H-MoS₂ with no defect (the gas changes)", "He through openings in monolayer 1H-MoS₂ (the opening changes)", "He through sheets with no defect (the sheet changes)"], "method": "Plane-wave PAW DFT in VASP 6.6.1, with Gaussian smearing of 0.01 eV, and a correction of the energy for the cell's dipole. Structures, and every value that names no other method, are from r²SCAN+rVV10 on Γ alone, at its own lattice constant. Structures, paths and vibrations are on quicker settings (450 eV, coarser grids and softer datasets), and the values under energies are single points at 500 eV. At each minimum and top the next lower total moment was tried too. So was the next higher, if the free guest and the empty sheet have that much, if moments were opposed, or if the gap for turning a spin was under 1.2 eV. Where a low-lying state had two or more unpaired electrons on separate atoms, one start with those opposed was tried as well. The values of HSE06+D3(BJ), rev-vdW-DF2, RPBE+D3(0) are single points at those structures, from r²SCAN+rVV10's lowest spin state and any of another total within 0.4 eV, and not their own minima or saddles. HSE06's coarse exchange grid moves a helium atom's energy with its place, so each of its values counts from the lone atom at that same place. D3 is added by the library dftd3, with no three-body term. Each value under energies includes the change that r²SCAN+rVV10 gave on a shifted 2×2 k-mesh. The periodic cell is neutral, with one guest, and the sheet free-standing, with no substrate or field. Spin is collinear, with no spin–orbit coupling. Energies are static, with no zero-point or thermal terms, except where they say so.", "search": "The learned potential PET-MAD-S 1.6 proposed the structures. It relaxed the gas from 36 random places and turns within the sheet, each at a fixed height and within 2.0 Å of the cell's middle, and from ten above it. From 5 of the lowest of those in which the gas and the sheet stayed whole, it pulled the gas out to both sides, which gave 5 whole ways through. r²SCAN+rVV10 followed the lowest from end to end, by our own optimiser: each image was relaxed across the path, with a spring to its proposed place, and the saddles of any highest humps were then converged with no spring. A saddle's order was tested only in the gas's own vibrations. Minima were relaxed in r²SCAN+rVV10 with every atom free and the cell fixed. No way was tried on which the gas comes out in pieces or changes atoms with the sheet, and reactions weren't searched for, so a lower route or minimum may exist.", "lab_check": "This kind missed four of its five marks against measurements, in r²SCAN+rVV10, one of them only for want of two rates. The barriers out of bilayer silica's cage for Ar, Kr and Xe are 1% under, 11% over and 22% over those that we infer from release temperatures on Ru (Zhong et al., Adv. Funct. Mater. 29, 1806583), so their rise from Ar to Xe is 57% too steep. Ten wells on graphene are 19% deeper in all than values scaled from graphite's, and neon's twice as deep. Three wells' heights are within 4%. Of twelve measured limits on rates through perfect sheets, ten are met, and for two we have no rate. We found no measured barrier for a known vacancy, boundary or hole, so those are unchecked.", "known_errors": "The search can miss a lower path or minimum. Eight random cases were searched again, harder and from another seed: seven gave the same within 2 meV, and one a top 16% higher. In cells 1.8 times as large, three cases on graphene and h-BN had tops and wells within 7%. The other functionals are at the main one's lattice constant, so part of their spread is strain. In graphene and h-BN, RPBE gains about 0.8 eV for each Å by which the sheet's bonds lengthen in all, which can be most of a low barrier, and rev-vdW-DF2 a third of that. On the chalcogenides that turns the relaxations' noise into up to 0.01 eV, or all of helium's well. ", "definitions": "Energies count from the free, relaxed gas and the empty sheet, unless they say otherwise. The path runs from above the sheet to below it. A height is that of the gas's centre of mass over the sheet's middle plane, as that lies about the opening. A well is a minimum in which the gas is whole, and none of its atoms lies within 1.2 times their covalent radii's sum of one of the sheet's. A minimum that fails that test counts as bonded, but for a noble gas's. The energy that is simply called the well's is that of the lowest before the path's first hump, or where the faces are alike, of any deeper one after its last, whose mirror image would come first. One within the opening is any between the first and last humps, and can lie outside the sheet. The contacts are the shortest, and the tightest for the atoms' covalent radii, and needn't be whole shells. An element's widening is the mean move, away from the gas and within the sheet's plane, of its atom that is nearest to the gas and any up to 0.3 Å further.", "empty_sheet": {"cell": "Mo27S54", "lattice_constant_A": 3.176, "faces_are_alike": true, "widest_straight_channel_radius_to_the_nuclei_A": 1.83, "cell_moment_muB": 0, "gap_between_the_cells_levels_at_Γ_eV": {"r²SCAN+rVV10": 1.78, "HSE06+D3(BJ)": 2.17}}, "free_gas": {"moment_muB": 0}, "energies": {"top_over_the_free_gas_eV": {"r²SCAN+rVV10": 5.33, "HSE06+D3(BJ)": 5.29, "rev-vdW-DF2": 5.35, "RPBE+D3(0)": 5.52}, "well_over_the_free_gas_eV": {"r²SCAN+rVV10": -0.01, "HSE06+D3(BJ)": -0.027, "rev-vdW-DF2": -0.016, "RPBE+D3(0)": -0.022}, "top_over_the_well_eV": {"r²SCAN+rVV10": 5.35, "HSE06+D3(BJ)": 5.31, "rev-vdW-DF2": 5.37, "RPBE+D3(0)": 5.54}}, "agreement": {"top_over_the_free_gas": "The 4 functionals span 0.23 eV (4% of r²SCAN+rVV10's value), and agree on the sign.", "well_over_the_free_gas": "The 4 functionals span 0.017 eV (170% of r²SCAN+rVV10's value), and agree on the sign."}, "the_gas's_vibrations_per_cm": {"about": "Harmonic, with the sheet held still, and negative where imaginary. Those under about 100 are within the noise.", "at_the_top": [703, 830], "along_the_path": 170}, "what_zero_point_energy_would_add_to_the_top_eV": 0.095, "rates": {"about": "Passages a second through one opening, from the gas at 1 bar, by harmonic transition-state theory with no tunnelling: the prefactor times exp(−top/kT). The prefactor has the ideal gas's free energy, and its vibrations and zero-point energy, free and at the top, with the sheet held still and soft or imaginary modes taken as at least 50 cm⁻¹. It counts one saddle, however many alike there are, and assumes that the opening is empty, so it's rough, by a factor of ten or more. A method whose rate would exceed that at which the gas arrives at the channel is left out.", "at_25_C": {"the_gas's_entropy_J_per_mol_K": 126, "log10_of_arrivals_per_s": 8.9, "log10_of_the_prefactor_per_s": 5.7, "log10_of_the_rate_per_s": {"r²SCAN+rVV10": -84.4, "HSE06+D3(BJ)": -83.7, "rev-vdW-DF2": -84.7, "RPBE+D3(0)": -87.6}, "spread_in_decades": 3.9}, "at_400_C": {"the_gas's_entropy_J_per_mol_K": 143, "log10_of_arrivals_per_s": 8.7, "log10_of_the_prefactor_per_s": 6.2, "log10_of_the_rate_per_s": {"r²SCAN+rVV10": -33.7, "HSE06+D3(BJ)": -33.4, "rev-vdW-DF2": -33.8, "RPBE+D3(0)": -35.1}, "spread_in_decades": 1.7}}, "well_before_the_top": {"height_A": 4.8, "closest_contacts_A": ["He to S 3.69", "He to S 3.69", "He to S 3.80"], "bader_charge_e": 0.0, "largest_move_of_a_sheet_atom_A": 0.0, "cell_moment_muB": 0, "gap_between_the_cells_levels_at_Γ_eV": {"r²SCAN+rVV10": 1.78, "HSE06+D3(BJ)": 2.17}}, "top_of_the_path": {"height_A": 0.55, "closest_contacts_A": ["He to Mo 1.82", "He to Mo 2.20", "He to Mo 2.21"], "bader_charge_e": -0.1, "widening_A": {"Mo": 0.12}, "largest_move_of_a_sheet_atom_A": 0.2, "cell_moment_muB": 0, "largest_opposed_moments_in_the_atoms'_spheres_muB": {"r²SCAN+rVV10": [0.6, -0.6], "HSE06+D3(BJ)": [0.74, -0.74], "RPBE+D3(0)": [0.17, -0.17]}, "gap_between_the_cells_levels_at_Γ_eV": {"r²SCAN+rVV10": 0.8, "HSE06+D3(BJ)": 1.49}, "energy_of_deforming_the_sheet_alone_eV": 1.08}, "path": {"about": "In r²SCAN+rVV10 on the quicker settings and the coarser mesh, with the smearing's entropy. Here energies count from the first image, in which the gas is already near the sheet, at about -0.01 eV from the free gas. The images include the saddles that were climbed. The others are only roughly relaxed, on springs, and can lie a few per cent over those. Of two humps that mirror each other only one was climbed. ", "images_height_A": [4.56, 4.04, 3.59, 3.07, 2.55, 2.04, 1.52, 1.01, 0.55, 0.02, -0.55, -0.97, -1.48, -2.0, -2.51, -3.03, -3.54, -4.05, -4.56], "images_eV": [0.0, 0.03, 0.13, 0.47, 1.17, 2.3, 3.7, 4.84, 5.34, 5.36, 5.34, 4.91, 3.81, 2.4, 1.24, 0.51, 0.15, 0.03, 0.0], "saddles": [{"height_A": 0.55, "eV": 5.34}, {"height_A": -0.55, "eV": 5.34}]}, "structures": {"about": "Cartesian positions in Å, from r²SCAN+rVV10, of the guest and then of 24 of the sheet's atoms about its way.", "cell": [[14.29, 8.25, 0.0], [-14.29, 8.25, 0.0], [0.0, 0.0, 17.0]], "empty": ["Mo 3.17 1.83 0.00", "S -3.18 3.67 1.56", "S -3.18 3.67 -1.56", "Mo 0.00 1.83 0.00", "S 1.59 0.92 1.56", "S 1.59 0.92 -1.56", "Mo -1.59 4.58 0.00", "S 0.00 3.67 1.56", "S 0.00 3.67 -1.56", "Mo 1.59 4.58 0.00", "S 3.18 3.67 1.56", "S 3.18 3.67 -1.56", "Mo 0.00 -3.67 0.00", "Mo -1.59 -0.92 0.00", "S 0.00 -1.83 1.56", "S 0.00 -1.83 -1.56", "Mo 1.59 -0.92 0.00", "S 3.18 -1.83 1.56", "S 3.18 -1.83 -1.56", "S -3.18 -1.83 1.56", "S -3.18 -1.83 -1.56", "Mo -3.18 1.83 0.00", "S -1.59 0.92 1.56", "S -1.59 0.92 -1.56"], "well_before_the_top": ["He -0.12 -0.07 4.80", "Mo 3.17 1.83 0.00", "S -3.18 3.67 1.56", "S -3.18 3.67 -1.56", "Mo 0.00 1.83 0.00", "S 1.59 0.92 1.56", "S 1.59 0.92 -1.56", "Mo -1.59 4.58 0.00", "S 0.00 3.67 1.56", "S 0.00 3.67 -1.56", "Mo 1.59 4.58 0.00", "S 3.17 3.67 1.56", "S 3.18 3.67 -1.56", "Mo 0.00 -3.67 0.00", "Mo -1.59 -0.92 0.00", "S 0.00 -1.83 1.56", "S 0.00 -1.83 -1.56", "Mo 1.59 -0.92 0.00", "S 3.18 -1.83 1.56", "S 3.18 -1.83 -1.56", "S -3.18 -1.83 1.56", "S -3.18 -1.83 -1.56", "Mo -3.18 1.83 0.00", "S -1.59 0.92 1.56", "S -1.59 0.92 -1.56"], "top_of_the_path": ["He 0.00 0.22 0.61", "Mo 3.24 1.85 0.01", "S -3.21 3.69 1.56", "S -3.17 3.67 -1.56", "Mo 0.00 1.96 0.07", "S 1.75 0.98 1.65", "S 1.58 0.93 -1.47", "Mo -1.59 4.60 0.02", "S 0.00 3.75 1.62", "S 0.00 3.70 -1.53", "Mo 1.59 4.60 0.02", "S 3.21 3.69 1.56", "S 3.17 3.67 -1.56", "Mo 0.00 -3.68 0.02", "Mo -1.75 -1.00 0.05", "S 0.00 -1.88 1.60", "S 0.00 -1.79 -1.46", "Mo 1.75 -1.00 0.05", "S 3.29 -1.89 1.61", "S 3.23 -1.86 -1.58", "S -3.29 -1.89 1.61", "S -3.23 -1.86 -1.58", "Mo -3.24 1.85 0.01", "S -1.75 0.97 1.64", "S -1.58 0.93 -1.47"]}, "run_times": ["r²SCAN+rVV10 relaxations of the perfect sheet's unit in VASP, at eight lattice constants (3 atoms): 1,317 s on 8 vCPUs (AMD EPYC).", "r²SCAN+rVV10 relaxation in VASP, with any trials of other spin states, 4 runs (81 to 82 atoms): 344 to 431 s each on 32 vCPUs (AMD EPYC).", "a search for resting places and paths, by the learned potential PET-MAD-S 1.6 (82 atoms): 339 s on 8 vCPUs (AMD EPYC).", "r²SCAN+rVV10 relaxation of one image across its path, in VASP, 19 runs (82 atoms): 496 to 1,734 s each on 16 vCPUs (AMD EPYC, Intel Xeon).", "r²SCAN+rVV10 search for a saddle in VASP, with the guest's vibrations and any trials of other spin states there, 2 runs (82 atoms): 3,904 to 4,927 s each on 32 vCPUs (AMD EPYC).", "single points in VASP, with any trials of other spin states, by r²SCAN+rVV10, rev-vdW-DF2, RPBE+D3(0), 3 runs (81 to 82 atoms): 2,786 to 14,544 s each on 16 vCPUs (AMD EPYC, Intel Xeon).", "single points in VASP, with any trials of other spin states, by r²SCAN+rVV10, HSE06+D3(BJ), 3 runs (81 to 82 atoms): 1,816 to 9,462 s each on 32 vCPUs (AMD EPYC, Intel Xeon).", "single points in VASP, with any trials of other spin states, by r²SCAN+rVV10, HSE06+D3(BJ), 3 runs (1 atoms): 115 to 156 s each on 8 vCPUs (AMD EPYC).", "single points in VASP, with any trials of other spin states, by r²SCAN+rVV10 (81 atoms): 904 s on 16 vCPUs (AMD EPYC).", "single points in VASP, with any trials of other spin states, by r²SCAN+rVV10, rev-vdW-DF2, RPBE+D3(0) (1 atoms): 272 s on 8 vCPUs (AMD EPYC).", "single points in VASP, with any trials of other spin states, by r²SCAN+rVV10 (1 atoms): 49 s on 8 vCPUs (AMD EPYC)."]}